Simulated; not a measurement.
{"formula": "Nd2Ti2O5S2", "space_group": "I4/mmm", "property": "point defect", "of": {"defect": "Fe on Ti's site"}, "method": {"name": "HSE06 supercell at one k-point, with the atoms held where r²SCAN left them after a search in PBEsol, and corrected for its size", "program": "VASP 6.6.1, with our DFT code for the band gap and the permittivities, and pydefect 0.10.1 for the correction", "known_error": "Twelve levels of V to Ni in five semiconductors, none an oxide or halide, lay 0.2 eV too near the valence band on average and up to 0.75."}, "notes": ["Charges from +2 to −4 were calculated, in a supercell of 99 atoms whose images lie 11.5 Å apart. There, at one mean-value k-point, away from Γ, VASP relaxed 37 defect structures with PBEsol, and then, with r²SCAN, the best at each charge that the defect held. A relaxation stops, often at its first step in the second functional, once it is predicted to gain under 4 meV more in the first or 8 meV in the second, and that gain is counted. One that runs out of steps may have up to 50 meV left. The size correction (after Kumagai and Oba) uses a static permittivity of 24 to 117 by axis.", "The remaining notes are on the crystal's structure and ground state.", "Nd is calculated as trivalent, with its 4f electrons held in the core, so their moment and levels are left out. Its PAW file is pslibrary's, regenerated with an added f projector that was set by agreement with VASP.", "The gap in r²SCAN is typically 20 to 30% too narrow, by our tests."], "caution": "Some of these results are doubtful; see the notes after them.", "values": {"stable_charges": null, "transition_levels": null}, "structure": {"cell": {"a": 3.847, "c": 23.306}, "sites": [["Nd", "4e", 0, 0, 0.3349], ["Ti", "4e", 0, 0, 0.0769], ["O", "2a", 0, 0, 0], ["O", "8g", 0, 0.5, 0.0958], ["S", "4e", 0, 0, 0.2032]], "relaxed_in": "r²SCAN", "starting_structure": "a measured one from the Crystallography Open Database"}, "ground_state": {"method": "r²SCAN", "program": "our DFT code", "energy_above_hull_meV_per_atom": 0, "magnetic_order_without_4f_moments": "none"}, "notes_on_the_results": {"notes": ["VASP then ran HSE06 on five of the defect's structures and on the perfect cell, with the atoms held. Those are the states that were stable in r²SCAN or might become so, with any other spin that lay lowest in PBEsol but that neither of the two could hold, and the hybrid hasn't tested any other charge. The valence-band top is the perfect cell's highest level, moved by r²SCAN's step from its k-point to the true top, and the gap of 2.0 eV is HSE06's by our DFT code. The 4f electrons of Nd are held in the core, so any band edge, level or trapping that they would bring is left out.", "Its levels in HSE06 aren't settled, since not every run finished soundly.", "Counting from the valence-band top, the study from r²SCAN's energies, in the same gap, has (0/−1) not settled; (−1/−2) at 1.50 eV.", "These further numbers aren't settled. A state at a charge of 0 isn't counted, since some of the charge is in a band. If it is counted, then by HSE06's own states, at +1, 0 and −2, (0/−2) lies 0.74 eV above the valence-band top. The energy of so spread a hole depends on the cell. At its one k-point, the perfect crystal's highest filled level lies 0.12 eV below the valence-band top, and the hole gains up to 0.08 eV by exchange with itself."]}, "run_times": {"this_property": ["Our DFT code, r²SCAN single point (11 atoms, 49 k-points): 8 s on 4 vCPUs (Intel Xeon).", "Our DFT code, HSE06 single point with band energies (11 atoms, 147 k-points, bands at 2 k-points): 2.1 min on 16 vCPUs (Intel Xeon).", "Our DFT code, r²SCAN single point with band energies (11 atoms, 144 k-points, bands at 4 k-points): 9 s on 4 vCPUs (Intel Xeon).", "Our DFT code, r²SCAN DFPT Γ-point phonons, permittivity and Born charges with their ground state (11 atoms, 128 k-points, 512-point k-mesh for the field's response in a reduced basis, 1,536-point k-mesh for the sum of the electric susceptibility): 11 min on 16 vCPUs (AMD EPYC).", "pydefect, finite-size charge corrections, 39 runs: 2 to 6 s each on 4 vCPUs, summing to 1.9 min.", "Its runs, timed or not, include those on the perfect crystal, and the semilocal search for the defect's structures."]}}